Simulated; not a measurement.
{"formula": "Bi2MgTiO6", "space_group": "R3", "property": "orbital make-up of the electronic states", "method": {"name": "r²SCAN, with Löwdin's projections of the states", "program": "our DFT code", "known_error": "In our tests on 61 crystals, our DFT code and VASP agreed within 0.05 eV on a centre and 1 point on a share nine times in ten, but another choice of orbitals often changes a share by 10 to 60% of itself, and typically moves a centre by 0.1 eV, or by 0.3 for an early metal's d and 0.7 for a metal's p."}, "notes": ["Our DFT code projects the states on free atoms' orbitals, made orthogonal by Löwdin's method, and our own script averages over energy, so counts and shares are approximate.", "A shell's centre is the mean energy of the middle 80% of its filled states, over all its element's atoms, and its marks are the means around their 10% and 90% points. Its count includes its share of the bonds, so a formally empty shell has one too.", "What a shell has below the lowest energy that is counted, as in the 2s bands of N, O and F, is left out, so its count can be short.", "Energies are from the valence-band top, and states are counted down to −12 eV, or −17 for Bi 6s. A shell may have gaps between its marks, so its centre is a mean and needn't be a level. Weight in a distant band can pull a mark far out, and the centre too.", "The shares of the highest filled and the lowest empty state are means over any states that are degenerate with them. Those within 0.3 eV can differ, since a flatter band nearby can outweigh that state.", "The rest of the states lies in shells that aren't named, such as most elements' outer s, or in no orbital, as between the atoms. Most metals' empty p shells aren't projected on, so their neighbours' counts and shares take in part of that weight.", "These states are calculated without spin–orbit coupling, which would split Bi 6p.", "The remaining notes are on the crystal's structure and ground state.", "With spin–orbit coupling a gap in r²SCAN is usually too narrow, so it needn't be nearer the real one than the gap without."], "values": {"filled_shells": {"Bi 6s": {"electrons_per_atom": 1.8, "centre_eV": -8.16, "lower_mark_eV": -9.7, "upper_mark_eV": -0.8}, "Bi 6p": {"electrons_per_atom": 1.3, "centre_eV": -3.6, "lower_mark_eV": -4.9, "upper_mark_eV": -1.4}, "Ti 3d": {"electrons_per_atom": 2.0, "centre_eV": -3.24, "lower_mark_eV": -4.9, "upper_mark_eV": -1.4}, "O 2p": {"electrons_per_atom": 5.0, "centre_eV": -2.46, "lower_mark_eV": -4.6, "upper_mark_eV": -0.7}}, "shares_within_0.3_eV_of_the_valence_band_top_percent": {"O 2p": 82, "Bi 6s": 12, "Bi 6p": 2, "Ti 3d": 2, "the rest": 2}, "shares_within_0.3_eV_of_the_conduction_band_bottom_percent": {"Ti 3d": 61, "Bi 6p": 22, "O 2p": 13, "the rest": 4}, "shares_of_the_highest_filled_state_percent": {"O 2p": 85, "Bi 6s": 10, "Ti 3d": 1, "Bi 6p": 1, "the rest": 2}, "shares_of_the_lowest_empty_state_percent": {"Ti 3d": 51, "Bi 6p": 32, "O 2p": 14, "the rest": 3}}, "structure": {"cell": {"a": 5.589, "c": 13.98}, "sites": [["Bi", "3a", 0, 0, 0], ["Bi", "3a", 0, 0, 0.493], ["Mg", "3a", 0, 0, 0.7162], ["Ti", "3a", 0, 0, 0.2173], ["O", "9b", 0.1041, 0.3623, 0.7821], ["O", "9b", 0.1108, 0.7722, 0.2795]], "relaxed_in": "r²SCAN", "starting_structure": "a calculated one from the Materials Project"}, "ground_state": {"method": "r²SCAN", "program": "our DFT code", "energy_above_hull_meV_per_atom": 14, "magnetic_order": "none"}, "notes_on_the_results": {"notes": ["The remaining notes are on the crystal's structure and ground state.", "Without spin–orbit coupling, a wide gap in r²SCAN of an oxide of Bi is typically within about 10% of the measured edge of absorption."]}, "run_times": {"this_property": ["Our DFT code, r²SCAN single point with density of states (10 atoms, 6×6×6 k-mesh, 12×12×12 k-mesh for the density of states): 22 s on 16 vCPUs (AMD EPYC)."]}}